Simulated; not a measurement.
{"formula": "Ba5V3O12F", "space_group": "P6_3/m", "property": "infrared spectrum", "method": {"name": "r²SCAN, from the harmonic vibrations at Γ and the Born charges", "program": "dft", "known_error": "In our tests of r²SCAN on 200 measured infrared and Raman lines of 41 crystals, half of the frequencies were within 1.6% and nine in ten within 7%, soft ones worst, but no intensity was compared with a measurement."}, "notes": ["By symmetry, the optical modes are 12Ag + 8E1g + 13E2g, seen in Raman spectra alone; 8Au + 12E1u, seen in infrared spectra alone; and 9Bg + 12Bu + 8E2u, seen in neither.", "Only a few kinds of bond are examined in naming a mode's motion, so it may also stretch others.", "The lines are at their harmonic, transverse frequencies. Stability away from Γ wasn't calculated. Intensities are areas, averaged over directions and for a mole of the formula as it's written. A relative one has the largest as 100, and is null where symmetry forbids the line. Brackets give the direction of the field that is absorbed. Only the main shares of the kinetic energy are given.", "The remaining notes are on the crystal's structure and ground state.", "In our tests on thirteen oxides of pentavalent V, the gap in r²SCAN was from 13% narrower than the measured one to 30% wider, and more often wider."], "values": {"infrared_active_lines": 20, "strongest_line_cm-1": 791, "its_intensity_km_per_mol": 5771, "total_intensity_km_per_mol": 12799, "highest_polar_longitudinal_frequency_cm-1": 895, "lines": [{"frequency_cm-1": 50, "symmetry": "E1g", "relative_intensity": null, "raman_active": true, "kinetic_energy": "Ba 68%, O 24%"}, {"frequency_cm-1": 54, "symmetry": "E2g", "relative_intensity": null, "raman_active": true, "kinetic_energy": "Ba 83%"}, {"frequency_cm-1": 56, "symmetry": "Bg", "relative_intensity": null, "raman_active": false, "kinetic_energy": "Ba 53%, O 35%"}, {"frequency_cm-1": 59, "symmetry": "Au (∥ c)", "relative_intensity": 0, "raman_active": false, "kinetic_energy": "F 85%"}, {"frequency_cm-1": 61, "symmetry": "E1u (⊥ c)", "relative_intensity": 0, "raman_active": false, "kinetic_energy": "Ba 74%, O 17%"}, {"frequency_cm-1": 66, "symmetry": "E1g", "relative_intensity": null, "raman_active": true, "kinetic_energy": "Ba 85%"}, {"frequency_cm-1": 71, "symmetry": "E2g", "relative_intensity": null, "raman_active": true, "kinetic_energy": "Ba 77%"}, {"frequency_cm-1": 73, "symmetry": "E2u", "relative_intensity": null, "raman_active": false, "kinetic_energy": "Ba 88%"}, {"frequency_cm-1": 79, "symmetry": "E2u", "relative_intensity": null, "raman_active": false, "kinetic_energy": "Ba 80%"}, {"frequency_cm-1": 86, "symmetry": "Ag", "relative_intensity": null, "raman_active": true, "kinetic_energy": "Ba 79%"}, {"frequency_cm-1": 86, "symmetry": "Au (∥ c)", "relative_intensity": 0, "raman_active": false, "kinetic_energy": "Ba 89%"}, {"frequency_cm-1": 88, "symmetry": "Bg", "relative_intensity": null, "raman_active": false, "kinetic_energy": "Ba 80%"}, {"frequency_cm-1": 98, "symmetry": "Bu", "relative_intensity": null, "raman_active": false, "kinetic_energy": "Ba 91%"}, {"frequency_cm-1": 108, "symmetry": "Ag", "relative_intensity": null, "raman_active": true, "kinetic_energy": "Ba 68%, O 19%"}, {"frequency_cm-1": 109, "symmetry": "Bu", "relative_intensity": null, "raman_active": false, "kinetic_energy": "Ba 92%"}, {"frequency_cm-1": 110, "symmetry": "Bg", "relative_intensity": null, "raman_active": false, "kinetic_energy": "F 41%, Ba 30%, O 25%"}, {"frequency_cm-1": 111, "symmetry": "Au (∥ c)", "relative_intensity": 2, "raman_active": false, "kinetic_energy": "O 80%", "motion": "turns VO₄ groups"}, {"frequency_cm-1": 113, "symmetry": "E1u (⊥ c)", "relative_intensity": 0, "raman_active": false, "kinetic_energy": "Ba 90%"}, {"frequency_cm-1": 113, "symmetry": "E2g", "relative_intensity": null, "raman_active": true, "kinetic_energy": "Ba 47%, O 35%, V 18%"}, {"frequency_cm-1": 118, "symmetry": "Bu", "relative_intensity": null, "raman_active": false, "kinetic_energy": "O 51%, V 31%, Ba 18%", "motion": "shifts VO₄ groups"}, {"frequency_cm-1": 120, "symmetry": "E1g", "relative_intensity": null, "raman_active": true, "kinetic_energy": "O 71%, Ba 22%", "motion": "turns VO₄ groups"}, {"frequency_cm-1": 127, "symmetry": "E2g", "relative_intensity": null, "raman_active": true, "kinetic_energy": "Ba 51%, O 29%, V 19%"}, {"frequency_cm-1": 128, "symmetry": "E1u (⊥ c)", "relative_intensity": 19, "raman_active": false, "kinetic_energy": "O 41%, Ba 38%, V 21%", "motion": "shifts VO₄ groups"}, {"frequency_cm-1": 129, "symmetry": "Ag", "relative_intensity": null, "raman_active": true, "kinetic_energy": "Ba 93%"}, {"frequency_cm-1": 137, "symmetry": "E2u", "relative_intensity": null, "raman_active": false, "kinetic_energy": "O 59%, V 21%, Ba 20%"}, {"frequency_cm-1": 144, "symmetry": "Ag", "relative_intensity": null, "raman_active": true, "kinetic_energy": "O 52%, V 39%", "motion": "shifts VO₄ groups"}, {"frequency_cm-1": 152, "symmetry": "E1g", "relative_intensity": null, "raman_active": true, "kinetic_energy": "O 57%, V 24%, Ba 19%"}, {"frequency_cm-1": 153, "symmetry": "Bu", "relative_intensity": null, "raman_active": false, "kinetic_energy": "Ba 66%, O 26%"}, {"frequency_cm-1": 156, "symmetry": "E2g", "relative_intensity": null, "raman_active": true, "kinetic_energy": "O 55%, Ba 23%, V 21%"}, {"frequency_cm-1": 156, "symmetry": "Bg", "relative_intensity": null, "raman_active": false, "kinetic_energy": "O 45%, F 34%, Ba 21%"}, {"frequency_cm-1": 157, "symmetry": "E1u (⊥ c)", "relative_intensity": 4, "raman_active": false, "kinetic_energy": "O 57%, V 29%", "motion": "shifts VO₄ groups"}, {"frequency_cm-1": 161, "symmetry": "E2u", "relative_intensity": null, "raman_active": false, "kinetic_energy": "O 77%, V 15%", "motion": "turns VO₄ groups"}, {"frequency_cm-1": 163, "symmetry": "Au (∥ c)", "relative_intensity": 10, "raman_active": false, "kinetic_energy": "O 43%, Ba 32%, V 25%"}, {"frequency_cm-1": 165, "symmetry": "Ag", "relative_intensity": null, "raman_active": true, "kinetic_energy": "O 44%, Ba 42%"}, {"frequency_cm-1": 169, "symmetry": "Bg", "relative_intensity": null, "raman_active": false, "kinetic_energy": "V 48%, O 41%", "motion": "shifts VO₄ groups"}, {"frequency_cm-1": 170, "symmetry": "Bu", "relative_intensity": null, "raman_active": false, "kinetic_energy": "O 57%, V 28%", "motion": "shifts VO₄ groups"}, {"frequency_cm-1": 185, "symmetry": "Bu", "relative_intensity": null, "raman_active": false, "kinetic_energy": "O 67%, V 17%, Ba 15%"}, {"frequency_cm-1": 186, "symmetry": "E2g", "relative_intensity": null, "raman_active": true, "kinetic_energy": "O 68%, V 17%"}, {"frequency_cm-1": 187, "symmetry": "Ag", "relative_intensity": null, "raman_active": true, "kinetic_energy": "O 83%", "motion": "turns VO₄ groups"}, {"frequency_cm-1": 195, "symmetry": "E1u (⊥ c)", "relative_intensity": 4, "raman_active": false, "kinetic_energy": "O 72%, Ba 16%", "motion": "turns VO₄ groups"}, {"frequency_cm-1": 201, "symmetry": "E2u", "relative_intensity": null, "raman_active": false, "kinetic_energy": "O 93%", "motion": "turns VO₄ groups"}, {"frequency_cm-1": 203, "symmetry": "Bg", "relative_intensity": null, "raman_active": false, "kinetic_energy": "O 93%", "motion": "turns VO₄ groups"}, {"frequency_cm-1": 205, "symmetry": "E1g", "relative_intensity": null, "raman_active": true, "kinetic_energy": "O 90%", "motion": "turns VO₄ groups"}, {"frequency_cm-1": 209, "symmetry": "Au (∥ c)", "relative_intensity": 0, "raman_active": false, "kinetic_energy": "O 95%", "motion": "turns VO₄ groups"}, {"frequency_cm-1": 250, "symmetry": "E2g", "relative_intensity": null, "raman_active": true, "kinetic_energy": "F 89%"}, {"frequency_cm-1": 258, "symmetry": "E1u (⊥ c)", "relative_intensity": 8, "raman_active": false, "kinetic_energy": "F 87%"}, {"frequency_cm-1": 328, "symmetry": "Bg", "relative_intensity": null, "raman_active": false, "kinetic_energy": "O 99%", "motion": "bends VO₄ groups"}, {"frequency_cm-1": 331, "symmetry": "E2u", "relative_intensity": null, "raman_active": false, "kinetic_energy": "O 100%", "motion": "bends VO₄ groups"}, {"frequency_cm-1": 334, "symmetry": "E1g", "relative_intensity": null, "raman_active": true, "kinetic_energy": "O 100%", "motion": "bends VO₄ groups"}, {"frequency_cm-1": 337, "symmetry": "Ag", "relative_intensity": null, "raman_active": true, "kinetic_energy": "O 92%", "motion": "bends VO₄ groups"}, {"frequency_cm-1": 350, "symmetry": "E2g", "relative_intensity": null, "raman_active": true, "kinetic_energy": "O 98%", "motion": "bends VO₄ groups"}, {"frequency_cm-1": 352, "symmetry": "E1u (⊥ c)", "relative_intensity": 0, "raman_active": false, "kinetic_energy": "O 89%", "motion": "bends VO₄ groups"}, {"frequency_cm-1": 355, "symmetry": "Bu", "relative_intensity": null, "raman_active": false, "kinetic_energy": "O 83%, V 17%", "motion": "bends VO₄ groups"}, {"frequency_cm-1": 360, "symmetry": "Au (∥ c)", "relative_intensity": 2, "raman_active": false, "kinetic_energy": "O 82%, V 18%", "motion": "bends VO₄ groups"}, {"frequency_cm-1": 361, "symmetry": "E2u", "relative_intensity": null, "raman_active": false, "kinetic_energy": "O 83%, V 17%", "motion": "bends VO₄ groups"}, {"frequency_cm-1": 372, "symmetry": "E1u (⊥ c)", "relative_intensity": 0, "raman_active": false, "kinetic_energy": "O 84%, V 15%", "motion": "bends VO₄ groups"}, {"frequency_cm-1": 376, "symmetry": "E2g", "relative_intensity": null, "raman_active": true, "kinetic_energy": "O 75%, V 23%", "motion": "bends VO₄ groups"}, {"frequency_cm-1": 379, "symmetry": "Au (∥ c)", "relative_intensity": 1, "raman_active": false, "kinetic_energy": "O 99%", "motion": "bends VO₄ groups"}, {"frequency_cm-1": 380, "symmetry": "E1g", "relative_intensity": null, "raman_active": true, "kinetic_energy": "O 85%, V 15%", "motion": "bends VO₄ groups"}, {"frequency_cm-1": 382, "symmetry": "Ag", "relative_intensity": null, "raman_active": true, "kinetic_energy": "O 84%, V 16%", "motion": "bends VO₄ groups"}, {"frequency_cm-1": 385, "symmetry": "Bu", "relative_intensity": null, "raman_active": false, "kinetic_energy": "O 92%", "motion": "bends VO₄ groups"}, {"frequency_cm-1": 390, "symmetry": "E1u (⊥ c)", "relative_intensity": 3, "raman_active": false, "kinetic_energy": "O 80%, V 20%", "motion": "bends VO₄ groups"}, {"frequency_cm-1": 396, "symmetry": "Bg", "relative_intensity": null, "raman_active": false, "kinetic_energy": "O 90%", "motion": "bends VO₄ groups"}, {"frequency_cm-1": 410, "symmetry": "Bu", "relative_intensity": null, "raman_active": false, "kinetic_energy": "O 82%, V 18%", "motion": "bends VO₄ groups"}, {"frequency_cm-1": 414, "symmetry": "Ag", "relative_intensity": null, "raman_active": true, "kinetic_energy": "O 82%, V 17%", "motion": "bends VO₄ groups"}, {"frequency_cm-1": 416, "symmetry": "E2g", "relative_intensity": null, "raman_active": true, "kinetic_energy": "O 85%", "motion": "bends VO₄ groups"}, {"frequency_cm-1": 791, "symmetry": "E1u (⊥ c)", "relative_intensity": 100, "raman_active": false, "kinetic_energy": "O 64%, V 36%", "motion": "stretches V–O antisymmetrically"}, {"frequency_cm-1": 801, "symmetry": "E2g", "relative_intensity": null, "raman_active": true, "kinetic_energy": "O 65%, V 35%", "motion": "stretches V–O antisymmetrically"}, {"frequency_cm-1": 805, "symmetry": "Au (∥ c)", "relative_intensity": 54, "raman_active": false, "kinetic_energy": "O 66%, V 34%", "motion": "stretches V–O antisymmetrically"}, {"frequency_cm-1": 811, "symmetry": "Bu", "relative_intensity": null, "raman_active": false, "kinetic_energy": "O 69%, V 31%", "motion": "stretches V–O antisymmetrically"}, {"frequency_cm-1": 814, "symmetry": "E1g", "relative_intensity": null, "raman_active": true, "kinetic_energy": "O 65%, V 35%", "motion": "stretches V–O antisymmetrically"}, {"frequency_cm-1": 816, "symmetry": "Ag", "relative_intensity": null, "raman_active": true, "kinetic_energy": "O 65%, V 35%", "motion": "stretches V–O antisymmetrically"}, {"frequency_cm-1": 818, "symmetry": "E2g", "relative_intensity": null, "raman_active": true, "kinetic_energy": "O 66%, V 34%", "motion": "stretches V–O antisymmetrically"}, {"frequency_cm-1": 821, "symmetry": "E2u", "relative_intensity": null, "raman_active": false, "kinetic_energy": "O 66%, V 34%", "motion": "stretches V–O antisymmetrically"}, {"frequency_cm-1": 829, "symmetry": "Ag", "relative_intensity": null, "raman_active": true, "kinetic_energy": "O 74%, V 26%", "motion": "stretches V–O antisymmetrically"}, {"frequency_cm-1": 836, "symmetry": "Bg", "relative_intensity": null, "raman_active": false, "kinetic_energy": "O 66%, V 34%", "motion": "stretches V–O antisymmetrically"}, {"frequency_cm-1": 849, "symmetry": "E1u (⊥ c)", "relative_intensity": 5, "raman_active": false, "kinetic_energy": "O 92%", "motion": "stretches V–O"}, {"frequency_cm-1": 854, "symmetry": "Bu", "relative_intensity": null, "raman_active": false, "kinetic_energy": "O 96%", "motion": "stretches V–O"}, {"frequency_cm-1": 857, "symmetry": "Ag", "relative_intensity": null, "raman_active": true, "kinetic_energy": "O 91%", "motion": "stretches V–O"}, {"frequency_cm-1": 857, "symmetry": "E2g", "relative_intensity": null, "raman_active": true, "kinetic_energy": "O 97%", "motion": "stretches V–O symmetrically"}, {"frequency_cm-1": 863, "symmetry": "E1u (⊥ c)", "relative_intensity": 8, "raman_active": false, "kinetic_energy": "O 73%, V 27%", "motion": "stretches V–O antisymmetrically"}, {"frequency_cm-1": 885, "symmetry": "Bu", "relative_intensity": null, "raman_active": false, "kinetic_energy": "O 66%, V 34%", "motion": "stretches V–O antisymmetrically"}]}, "structure": {"cell": {"a": 10.448, "c": 7.871}, "sites": [["Ba", "4f", "1/3", "2/3", 0.0006], ["Ba", "6h", 0.0151, 0.2552, 0.25], ["V", "6h", 0.4015, 0.3677, 0.25], ["O", "6h", 0.1549, 0.6739, 0.25], ["O", "6h", 0.5339, 0.1249, 0.25], ["O", "12i", 0.0918, 0.3466, 0.5765], ["F", "2a", 0, 0, 0.25]], "relaxed_in": "r²SCAN", "starting_structure": "a calculated one from the Materials Cloud three-dimensional crystals database, as copied in the data set Massive Atomic Diversity"}, "ground_state": {"method": "r²SCAN", "program": "dft", "energy_above_hull_meV_per_atom": 0, "magnetic_order": "none"}, "notes_on_the_results": {"notes": ["The Born charges, as means over directions and each element's atoms, are 2.79 for Ba, 3.26 for V, −1.86 for O and −1.44 for F. A line's dipole needn't follow from the mean Born charges, since their principal values run from −3.69 to −0.98 for O and from −1.82 to −0.66 for F."]}, "run_times": {"this_property": ["r²SCAN DFPT Γ-point phonons, permittivity and Born charges with their ground state (42 atoms, 3×3×3 k-mesh, further k-points of its own for the field's response): 3.0 min on 16 vCPUs (AMD EPYC)."]}}